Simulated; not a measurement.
{"formula": "CsRe3S4Br2", "space_group": "P2_1/c", "property": "effective masses", "method": {"name": "r²SCAN+rVV10 without spin–orbit coupling or phonons, as the bare bands' conductivity masses, averaged over each edge's carriers at 300 K", "program": "The DFT code and BoltzTraP2 26.3.1", "known_error": "We have no test on bands as narrow as its holes', whose masses depend strongly on the functional, and whose real carriers often hop as small polarons, while in our tests the electrons' masses of 12 semiconductors were 8% off HSE06's."}, "notes": ["A carrier's mass is the harmonic mean over directions.", "The distance to the next band is the least at one k-point, among the states within 0.1 eV of the edge.", "Spin–orbit coupling on its heavy atoms can change the masses markedly.", "Values are capped at 50 mₑ. A heavier mass is only rough, and the interpolation's noise can make it far too light.", "Coordinates of k are in the reciprocal axes of the conventional cell.", "The remaining notes are on the crystal's structure and ground state.", "The gap in r²SCAN+rVV10 is typically 20 to 30% too narrow, by our tests."], "structure": {"cell": {"a": 6.374, "b": 18.376, "c": 9.81, "beta": 114.3}, "sites": [["Cs", "4e", 0.0524, 0.1913, 0.0632], ["Re", "4e", 0.1411, 0.5818, 0.1058], ["Re", "4e", 0.1761, 0.0586, 0.6578], ["Re", "4e", 0.2175, 0.0061, 0.4253], ["S", "4e", 0.0911, 0.5264, 0.3145], ["S", "4e", 0.1717, 0.6225, 0.8811], ["S", "4e", 0.2362, 0.1342, 0.4761], ["S", "4e", 0.499, 0.017, 0.3104], ["Br", "4e", 0.3253, 0.6992, 0.2431], ["Br", "4e", 0.4145, 0.141, 0.874]], "relaxed_in": "r²SCAN+rVV10", "starting_structure": "a measured one from the Crystallography Open Database"}, "values": {"electron_mass_mₑ": 1.9, "electron_masses_by_direction_mₑ": {"at 5° from a": 0.99, "at 5° from the normal to the ab plane": 2.0, "along b": 30}, "electron_density_of_states_mass_mₑ": 3.1, "effective_density_of_conduction_states_at_300_K_per_cm3": 1.4e+20, "conduction_bottom_at": "zone-boundary point k = (0.5, 0.5, −0.5)", "distance_to_the_next_conduction_band_eV": 0.0, "hole_mass_mₑ": 5.7, "hole_masses_by_direction_mₑ": {"at 4° from a": 2.1, "at 4° from the normal to the ab plane": 22, "along b": "over 50"}, "hole_density_of_states_mass_mₑ": 12, "effective_density_of_valence_states_at_300_K_per_cm3": 1.1e+21, "valence_top_at": "near k = (0.14, 0.42, −0.34)", "distance_to_the_next_valence_band_eV": 0.0}, "ground_state": {"method": "r²SCAN+rVV10", "program": "dft", "energy_above_hull_meV_per_atom": 0, "magnetic_order": "none"}, "notes_on_the_results": {"notes": ["Two bands meet at the conduction bottom, to within 5 meV.", "Holes, whose edge lies at a point near k = (0.14, 0.42, −0.34): 2.12 mₑ at 4° from a, 21.8 at 4° from the normal to the ab plane and 110 along b, with a harmonic mean of 5.71. Their density-of-states mass, with all bands and valleys, is 12.1 mₑ. Two bands meet at the edge, to within 5 meV."]}, "run_times": {"this_property": ["r²SCAN+rVV10 single point with band energies, 7 runs (40 atoms, 10 k-points): from 9 s (bands at 2 k-points) to 2.5 min (bands at 320 k-points) on 16 vCPUs (AMD EPYC), summing to 11 min.", "BoltzTraP2, band interpolation and Boltzmann transport (40 atoms, 16 bands, 668 irreducible k-points): 12 s on 4 vCPUs (Intel Xeon).", "Together these used 2.8 vCPU-hours."]}}